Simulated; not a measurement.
{"formula": "Cs2TlRhBr6", "space_group": "Fm-3m", "property": "effective masses", "method": {"name": "r²SCAN+rVV10 without spin–orbit coupling or phonons, as the bare bands' conductivity masses, averaged over each edge's carriers at 300 K", "program": "The DFT code and BoltzTraP2 26.3.1"}, "notes": ["The distance to the next band is the least at one k-point, among the states within 0.1 eV of the edge.", "Spin–orbit coupling on its heavy atoms can change the masses markedly.", "Spin–orbit coupling splits a degenerate valence top, and in our tests on nine cubic crystals made the holes' density-of-states mass 1.8 times lighter.", "Coordinates of k are in the reciprocal axes of the conventional cell.", "The remaining notes are on the crystal's structure and ground state.", "In our tests on compounds of Rh, Ir, Pd, Pt or Au with oxygen or a halogen, the gap in r²SCAN+rVV10 was typically 30 to 50% narrower than HSE06's, which may itself be too wide.", "With spin–orbit coupling a gap in r²SCAN+rVV10 is usually too narrow, so it needn't be nearer the real one than the gap without."], "caution": "Some of these results are doubtful; see the notes after them.", "values": {"electron_mass_mₑ": 0.44, "electron_density_of_states_mass_mₑ": 4.5, "effective_density_of_conduction_states_at_300_K_per_cm3": 2.4e+20, "conduction_bottom_at": "near k = (0.5, 0.5, 0.06)", "distance_to_the_next_conduction_band_eV": 0.0, "hole_mass_mₑ": 3.8, "hole_density_of_states_mass_mₑ": 14, "effective_density_of_valence_states_at_300_K_per_cm3": 1.3e+21, "valence_top_at": "X", "distance_to_the_next_valence_band_eV": 0.0}, "structure": {"cell": {"a": 11.058}, "sites": [["Cs", "8c", 0.25, 0.25, 0.25], ["Tl", "4a", 0, 0, 0], ["Rh", "4b", 0.5, 0.5, 0.5], ["Br", "24e", 0.2742, 0, 0]], "relaxed_in": "r²SCAN+rVV10", "starting_structure": "a calculated one from the Alexandria database"}, "ground_state": {"method": "r²SCAN+rVV10", "program": "dft", "energy_above_hull_meV_per_atom": 13, "magnetic_order": "none"}, "notes_on_the_results": {"notes": ["Two bands meet at the valence top, to within 5 meV.", "HSE06 puts the valence top at L, so the holes' masses may differ from these."], "on_the_method": {"known_error": "We have no test on bands as narrow as its holes', whose masses depend strongly on the functional, and whose real carriers often hop as small polarons."}}, "run_times": {"this_property": ["r²SCAN+rVV10 single point with band energies, 2 runs (10 atoms, 3×3×3 k-mesh): 9 s (bands at 16 k-points) and 11 s (bands at 2 k-points) on 4 vCPUs (Intel Xeon).", "r²SCAN+rVV10 single point with band energies, 5 runs (10 atoms, 3×3×3 k-mesh): from 11 s (bands at 88 k-points) to 24 s (bands at 320 k-points) on 16 vCPUs (Intel Xeon), summing to 83 s.", "BoltzTraP2, band interpolation and Boltzmann transport (10 atoms, 6 bands, 570 irreducible k-points): 13 s on 4 vCPUs (Intel Xeon).", "Together these used 24 vCPU-minutes."]}}